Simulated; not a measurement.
{"material": "amorphous Ti₈₅Zr₁₅ oxide", "nominal_atomic_percent": {"O": 66.67, "Ti": 28.33, "Zr": 5.0}, "how_its_cells_were_made": "The learned potential PET-MAD-S 1.6 cooled 6 melts of about 99 atoms (starting temperature 2900 to 3200 K) at 64 to 69 K/ps, with its pressure corrected to DFT's, to 45% of their starting temperature, and then to 300 K in a few ps. VASP, in r²SCAN+rVV10 without spin, then relaxed each glass's atoms and volume at 0 K. Springs kept the hot anions from pairing. So fast a quench leaves more disorder than a real glass has, and the composition may really crystallise or unmix.", "cells": 6, "density": {"method": "The volume that VASP's r²SCAN+rVV10 gave after the learned potential's quench.", "known_error": "It was 4% from the measured density (root mean square) in 45 oxide glasses and dense films.", "g_per_cm3": 4.22}, "thermal_conductivity": {"method": "Calculated by the harmonic theory of Allen and Feldman, in r²SCAN+rVV10 without spin, by our plane-wave PAW DFT code. That relaxed each cell's atoms again at its volume, to 0.003 eV/Å, and found its force constants by perturbation theory, at 500 eV and Γ. They were interpolated to 4×4×4 wavevectors, with the long-ranged forces of the Born charges. A mode's diffusivity sums its couplings to the others by the heat flux, and we gave that sum's delta function a Gaussian's standard deviation of 1.2 to 1.3 meV, which is four spacings of the lower half of the modes. The modes have Bose–Einstein statistics, and the structure is frozen at every temperature. Anharmonicity, the long free paths of sound waves, any electrons' heat and a film's interfaces are left out.", "known_error": "It usually reads low, and it failed its check on films. For about 55 bulk oxide glasses at room temperature, it gave a median 0.8 of the measured value, and 0.65 to 1.1 for eight in ten. About a quarter of those were measured as diffusivities, which we multiplied by our own heat capacities. For 19 oxide and nitride films the median was 0.8 too, but that range was 0.5 to 1.6, and it predicted the changes between one laboratory's films no better than assuming none. In–Zn and In–Ga–Zn oxides read 0.45 to 0.75, and no oxide of Hf or Zr could be checked. Other temperatures are nearly unchecked, and the cold values can be much lower still, as Si₃N₄'s was at 100 K.", "numerical_tests": "In tests on three to fourteen oxide cells each, other k-points, a higher cutoff or HSE06 moved the value at 300 K by under 2%. Twice the atoms moved Al₂O₃'s by 2%, and SiO₂'s by −1 ± 8%. VASP's force constants, with our own sum, agreed within 3% in two cells.", "cautions": ["Some of these results are doubtful; see the notes after them."], "at_300_k_w_per_m_k": 1.19, "its_standard_error_over_the_cells": 0.01, "by_cell_at_300_k_w_per_m_k": {"1": 1.14, "2": 1.23, "3": 1.19, "4": 1.2, "5": 1.16, "6": 1.22}, "thermal_diffusivity_at_300_k_mm2_per_s": 0.447, "by_temperature_w_per_m_k": {"100 K": 0.518, "150 K": 0.773, "200 K": 0.96, "250 K": 1.09, "300 K": 1.19, "400 K": 1.31, "500 K": 1.38, "600 K": 1.42}, "notes_on_the_results": {"cautions": ["In cells 2 and 3, some interpolated modes away from Γ are imaginary, and are left out."]}}, "minimum_thermal_conductivity": {"method": "Cahill and Pohl's formula, for comparison, with the speeds of sound from Voigt's averages of VASP's r²SCAN+rVV10 elastic constants. For those a learned potential proposed how the ions follow a strain.", "known_error": "For about 75 oxides and nitrides, the value at 300 K was a median 1.0 times the measured one, and 0.7 to 1.6 for eight in ten. Such cells' Young's moduli average about a fifth under the measured ones, so the speeds are probably a tenth low.", "longitudinal_and_transverse_speeds_km_per_s": [6.35, 3.34], "at_300_k_w_per_m_k": 1.2, "at_high_temperature_w_per_m_k": 1.4}, "thermodynamics": {"method": "Our harmonic sums over the same r²SCAN+rVV10 modes of our DFT code, at constant volume.", "known_error": "They weren't checked against measurements. They leave out anharmonicity, expansion, the glass transition and the configurational entropy.", "heat_capacity_j_per_g_k": {"100 K": 0.22, "150 K": 0.364, "200 K": 0.48, "250 K": 0.567, "300 K": 0.631, "400 K": 0.714, "500 K": 0.761, "600 K": 0.79}, "vibrational_entropy_at_300_k_j_per_k_and_mole_of_atoms": 17.0, "zero_point_energy_mev_per_atom": 74.1}, "vibrations": {"method": "Our sums over the same harmonic r²SCAN+rVV10 modes and Allen–Feldman diffusivities of our DFT code, with the cells pooled. A participation ratio is 1 where all atoms share a mode's energy equally.", "known_error": "They weren't checked against measurements. In four cells of various glasses, VASP's wavenumbers agreed within about 5 cm⁻¹ (root mean square). So small a cell describes the lowest band poorly, and overstates a localised mode's participation ratio.", "columns": ["per cent of the modes", "their mean diffusivity in mm²/s", "per cent of the conductivity at 300 K", "their mean participation ratio at Γ", "per cent of the infrared intensity at Γ, by the Born charges of every cell"], "by_wavenumber_per_cm": {"0 to 50": [0.8, 1.543, 3.6, 0.21, 0.1], "50 to 100": [3.7, 0.759, 8.6, 0.32, 0.7], "100 to 150": [6.8, 0.595, 12.0, 0.38, 1.9], "150 to 200": [8.5, 0.509, 12.6, 0.41, 3.7], "200 to 250": [8.8, 0.471, 11.6, 0.47, 6.0], "250 to 300": [9.0, 0.444, 10.7, 0.48, 9.8], "300 to 350": [8.5, 0.419, 8.9, 0.48, 11.5], "350 to 400": [7.9, 0.388, 7.3, 0.47, 11.5], "400 to 450": [7.7, 0.359, 6.1, 0.45, 10.7], "450 to 500": [7.5, 0.342, 5.2, 0.44, 9.7], "500 to 550": [6.9, 0.311, 4.0, 0.41, 9.6], "550 to 600": [5.8, 0.296, 2.9, 0.37, 7.7], "600 to 650": [4.8, 0.277, 2.1, 0.35, 5.9], "650 to 700": [2.8, 0.246, 0.9, 0.31, 2.9], "700 to 750": [2.7, 0.338, 1.1, 0.32, 2.4], "750 to 800": [2.8, 0.356, 1.1, 0.28, 1.8], "800 to 850": [2.4, 0.349, 0.8, 0.21, 2.2], "850 to 900": [1.5, 0.28, 0.3, 0.16, 1.3], "900 to 950": [0.9, 0.239, 0.2, 0.08, 0.7], "950 to 1000": [0.2, 0.066, 0.0, 0.09, 0.1]}}, "dielectric_response": {"method": "Perturbation theory in r²SCAN+rVV10 by our DFT code, on a shifted 2×2×2 mesh, with the ions' part from the harmonic modes at Γ. One soft mode can dominate that part in a cell, so these are medians over every cell.", "known_error": "These weren't themselves checked against measurements. In 356 oxide cells both constants were a median 2% above those of a method in VASP, whose static constant erred by about 25% against measured oxides. That one was 1.6 to 1.8 times too high for five of nine films with much La or Zr, and only 0.4 to 0.6 of the four highest measured constants, those of Nb₂O₅, SrTa₂O₆, LaLuO₃ and a bismuth borate.", "electronic_dielectric_constant": 5.61, "static_dielectric_constant": 32.3, "mean_born_charges_e": {"O": -2.66, "Ti": 5.29, "Zr": 5.61}}, "run_times": ["r²SCAN+rVV10 relaxation, perturbation theory with a field and Allen–Feldman sums in our DFT code, 6 runs (99 atoms): 461 to 574 s each on 16 vCPUs (AMD EPYC)."]}